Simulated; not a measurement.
{"defect": "a vacancy of O", "place": "8.3 Å from the electrode's outer plane at interface 1, in the amorphous SiO₂", "stack": "amorphous SiO₂ between Ru(0001) electrodes with 1.1 more O per nm²", "series": ["A vacancy of O, in a stack of amorphous SiO₂ between Ru(0001) electrodes with 1.1 more O per nm², by its depth"], "model": "The clean cell has 185 atoms and an area of 95 Å², with sides of 9.8 and 9.8 Å. It repeats the electrode and the oxide with no vacuum, so it's a shorted capacitor with two interfaces, whose outer planes of metal are 21.1 Å apart. The electrode is 5 atomic planes of hcp Ru(0001). It has r²SCAN's lattice. The oxide has 1 O atom beyond its formula for each interface. The learned potential PET-MAD melted the oxide and cooled it over 19 ps to its bulk's density, with springs that kept the electrode whole, the silica fully bonded and the layers from mixing. r²SCAN took the lowest of 2 such stacks, tried 14 local disturbances on it (none of the last round lowered it by over 0.06 eV), and relaxed its atoms and period. A later switch of two bonds lowered it by 0.7 eV, and is included. It is one model, and a real interface has many structures. A barrier comes from a straight line through the oxide's inner potentials, extended towards the metal, though in a glass they can bend. ", "method": "Plane-wave PAW DFT, with waves that fade out about a cutoff of 510 eV and end at 561, a shifted 2×2×1 k-mesh and 0.2 eV of Gaussian smearing, extrapolated to none. The meta-GGA r²SCAN and the screened hybrid HSE06 each relaxed all the atoms, and the meta-GGA LAK is a single point on r²SCAN's structures. Each functional's last run had a search for lower electronic states, and a free spin unless a note says otherwise. A hybrid gives the oxide the widest gap of these, and is the least suited to the metal. The learned potential PET-MAD relaxed 15 starts at this site. r²SCAN relaxed 4 of the resulting forms and the unrelaxed site, and then the lowest with its ions moved as for a higher and a lower charge. HSE06 began from r²SCAN's lowest, from any near rival of another charge, from the unrelaxed site, and with those moves if a level lay near the Fermi level. Before r²SCAN's lowest form was chosen, another learned potential relaxed 64 distortions of the best so far, and r²SCAN relaxed 1 of the new forms that it gave. The lattice is the clean stack's. Every formation energy includes r²SCAN's step to a 4×4×1 mesh, which is +0.00 eV. The oxide's band edges are its bulk's in the same functional, lined up by the potential at its inner atoms. A glass's lie in the tails of its bands. The cell is neutral, so any charge on the defect comes from the electrodes, whose Fermi level sets it. Every value is for this cell's 10.5 × 10¹³ defects per cm², with no correction to a lone defect. Inside the oxide that density favours smaller charges, lowers a positive defect's levels and raises a negative one's. No value has vibrations or temperature.", "known_errors": "Against 10 measured barriers for electrons, in stacks with stoichiometric interfaces, HSE06 was 1.34 eV off on average (42% of their size), mostly too low. That failed our check, as it did no better between like cases than predicting no change. Against 8 measured barriers for electrons, in stacks with oxidised interfaces, HSE06 was 0.80 eV off on average (25% of their size), mostly too low. That failed our check, as it did no better between like cases than predicting no change. A defect's shift of the barrier had the measured sign in 9 of 9 cases in HSE06, as a median over sites, though 7 of those medians were under 0.1 eV. No formation energy or size of a shift was checked. Where this model's barriers differ from a real gate's, a defect inside the oxide can take another charge there, and its energy differs by about its charge times that. In r²SCAN, doubling the cell's area (at one k-point) lowered the formation energies of charged defects inside the oxide by 0.07 to 0.21 eV in HfO₂ (four cases, averaging 3.5% of their mean size) and by 0.4 to 0.5 eV in SiO₂ (three, 23%). It moved two in amorphous Al₂O₃ by −0.1 and +0.7 eV, the second of which had rebuilt the small cell's glass, and two at an interface by up to 0.06 eV. A harder search, from other random starts, agreed within 0.02 eV in 22 of 23 sampled cases, and lowered one O vacancy in a glass by 1.4 eV (23%). Both used only PET-MAD. Further starts from another learned potential lowered 5 of 50 cases by over 0.1 eV, by a median of 0.4 eV (19%) and up to 4.8, and the method says whether this case had those. No search annealed, so a lower form can still be missed, above all in a glass.", "notes": ["With a free spin HSE06 makes a false magnet of this electrode (0.32 μB on its average atom), so its values here have no spin."], "conventions": "A formation energy exchanges atoms with O₂ molecules. Edges and peaks count from the Fermi level, and the near atoms' places from the defect, with z rising through the oxide from interface 1 to 2. The barrier runs from the Fermi level to the oxide's conduction edge, and HSE06's is for its own relaxed stack. The bands' shift fades towards a far electrode because the two are shorted. A peak is one in the density of Kohn–Sham states on the oxide's atoms near the defect, between −5 and +2.8 eV, and isn't a charge transition level. An orbital of both spins that lay wholly on those atoms would count as two states. The defect's charge state counts from the clean site, and is inferred from the count of electrons, the spin and the electrode's gain of Bader electrons, where those agree. Other charge states are given if they were found within 0.7 eV in r²SCAN, or 0.35 in HSE06. The electrode's gain is a tenth to four fifths of the charge, since the oxide's polarisation offsets part of it, and its outer layer can take part. The energy of moving this site's O atom elsewhere is the vacancy's formation energy plus that of the O in its new place, in a separate cell with r²SCAN's structure, so the two don't interact. A negative scavenging energy means that the electrode's interior would take it. An O that is added at the interface often takes another's site and pushes that one along it or into the oxide, so its energy depends on this model's structure.", "the_site_in_the_clean_stack_in_r²SCAN": [{"atom": "O132", "bonds_angstrom": ["Si 1.64", "Si 1.66"], "bader_charge": -1.67}], "formation_energy_eV": {"HSE06": 5.44, "LAK": 5.56, "r²SCAN": 5.6}, "inferred_charge_state": {"HSE06": "0", "LAK": "0", "r²SCAN": "0"}, "scavenging_energies_eV": {"between the electrode's inner atoms": {"HSE06": 6.6, "LAK": 6.42, "r²SCAN": 6.55}}, "moving_its_O_to_the_nearer_interface_eV": {"HSE06": 2.3, "LAK": 2.49, "r²SCAN": 2.4}, "electron_barrier_of_the_clean_interface_eV": {"HSE06": 3.32, "LAK": 2.76, "r²SCAN": 3.07}, "agreement_of_the_functionals": {"formation_energy": "the same sign in all, with a spread of 0.16 eV, or 3% of its mean size"}, "relaxed_structure": {"HSE06": {"bonds_angstrom": {"Si116": {"O78": 1.62, "O178": 1.65, "O169": 1.68, "Si117": 2.35}, "Si117": {"O147": 1.64, "O170": 1.65, "O143": 1.66, "Si116": 2.35}}, "distances_across_the_vacancy_angstrom": {"Si116–Si117": {"now": 2.35, "clean": 2.69}}, "new_bonds_between_host_atoms_angstrom": {"Si116–Si117": 2.35}, "largest_move_of_a_host_atom_angstrom": {"within 5 Å": 0.36, "beyond": 0.09}, "near_atoms_angstrom": {"Si116": [0.55, 0.97, -0.84], "Si117": [1.07, 0.13, 1.29], "O78": [1.51, 0.12, -1.84], "O178": [-0.6, 1.83, -1.65], "O143": [2.48, -0.32, 0.54], "O170": [0.74, 1.55, 2.07], "O177": [-1.81, 1.26, 1.54], "O87": [-2.16, -1.24, 1.2], "O169": [1.35, 2.39, -0.45], "O147": [1.09, -0.94, 2.52], "Si101": [2.67, -0.68, -1.04], "Si152": [-2.86, 0.2, 0.94], "O154": [-3.17, 0.44, -0.64], "Si130": [-0.77, 1.92, 2.58], "Si153": [0.2, 3.23, -1.23], "O174": [2.42, -2.21, -1.52], "Si128": [-2.66, -2.75, 1.43]}}, "r²SCAN": {"bonds_angstrom": {"Si116": {"O78": 1.62, "O178": 1.65, "O169": 1.69, "Si117": 2.35}, "Si117": {"O147": 1.64, "O170": 1.65, "O143": 1.66, "Si116": 2.35}}, "distances_across_the_vacancy_angstrom": {"Si116–Si117": {"now": 2.35, "clean": 2.69}}, "new_bonds_between_host_atoms_angstrom": {"Si116–Si117": 2.35}, "largest_move_of_a_host_atom_angstrom": {"within 5 Å": 0.36, "beyond": 0.11}}}, "other_minima_without_the_electronic_search": {"r²SCAN": [{"eV_higher": 0.32}]}, "electrons": {"HSE06": {"oxide_edges_nearest_the_defect_in_the_clean_stack_eV": {"valence": -4.18, "conduction": 3.29}, "those_edges_as_the_layer_of_defects_shifts_them_eV": {"valence": -4.19, "conduction": 3.28}, "peaks_that_it_adds_in_that_gap": [{"eV": -2.86, "state": "filled", "states_on_the_near_atoms": 1.9, "mostly_on": ["Si116", "Si117", "O143", "O170"]}], "bader_electrons_gained_by_the_electrode": 0.0, "bader_charges": {"Si116": 2.4, "Si117": 2.56}, "their_changes_from_the_clean_stack": {"Si116": -0.89, "Si117": -0.76}, "shift_of_the_oxide's_bands_eV_by_distance_from_that_interface": {"5 Å": 0.01, "8 Å": -0.01, "12 Å": -0.02, "15 Å": -0.01, "17 Å": 0.0}}, "LAK": {"oxide_edges_nearest_the_defect_in_the_clean_stack_eV": {"valence": -3.48, "conduction": 2.74}, "those_edges_as_the_layer_of_defects_shifts_them_eV": {"valence": -3.48, "conduction": 2.74}, "peaks_that_it_adds_in_that_gap": [{"eV": -3.2, "state": "filled", "states_on_the_near_atoms": 0.5, "mostly_on": ["O169", "O170", "O178"]}, {"eV": -2.5, "state": "filled", "states_on_the_near_atoms": 1.9, "mostly_on": ["Si116", "Si117", "O143", "O170"]}], "bader_electrons_gained_by_the_electrode": 0.0, "bader_charges": {"Si116": 2.43, "Si117": 2.58}, "their_changes_from_the_clean_stack": {"Si116": -0.92, "Si117": -0.79}, "spin_on_the_near_atoms_muB": 0.0, "shift_of_the_oxide's_bands_eV_by_distance_from_that_interface": {"5 Å": 0.0, "8 Å": -0.01, "12 Å": -0.02, "15 Å": -0.01, "17 Å": 0.0}}, "r²SCAN": {"oxide_edges_nearest_the_defect_in_the_clean_stack_eV": {"valence": -3.33, "conduction": 3.04}, "those_edges_as_the_layer_of_defects_shifts_them_eV": {"valence": -3.33, "conduction": 3.03}, "peaks_that_it_adds_in_that_gap": [{"eV": -2.31, "state": "filled", "states_on_the_near_atoms": 1.9, "mostly_on": ["Si116", "Si117", "O143", "O170"]}], "bader_electrons_gained_by_the_electrode": 0.0, "bader_charges": {"Si116": 2.41, "Si117": 2.56}, "their_changes_from_the_clean_stack": {"Si116": -0.9, "Si117": -0.78}, "spin_on_the_near_atoms_muB": 0.0, "shift_of_the_oxide's_bands_eV_by_distance_from_that_interface": {"5 Å": 0.0, "8 Å": -0.01, "12 Å": -0.02, "15 Å": -0.01, "17 Å": 0.0}}}, "run_times": ["search of the defect's forms with the learned potential PET-MAD, 3 runs (184 to 186 atoms): 132 to 245 s each on 16 vCPUs (AMD EPYC, Intel Xeon).", "relaxation with r²SCAN, 26 runs (184 to 186 atoms): 111 to 642 s each on 16 vCPUs (AMD EPYC, Intel Xeon).", "single point with r²SCAN, 8 runs (184 to 186 atoms): 195 to 1,027 s each on 16 vCPUs (AMD EPYC).", "relaxations with a learned potential, and not DFT, 3 runs (184 to 186 atoms): 6 to 10 s each on one shared H100.", "single point with HSE06, 3 runs (185 to 186 atoms): 45 to 1,002 s each on one H200.", "single point with HSE06, 3 runs (184 to 186 atoms): 47 s each on one H100.", "relaxation with HSE06 (185 atoms): 31 s on one H100.", "relaxation with HSE06, 2 runs (184 atoms): 17 to 28 s each on one H200.", "single point with LAK, 4 runs (184 to 186 atoms): 747 to 2,244 s each on 16 vCPUs (AMD EPYC, Intel Xeon).", "survey of an interstitial's places with the learned potential PET-MAD, 2 runs (186 atoms): 44 to 65 s each on 16 vCPUs (AMD EPYC, Intel Xeon).", "single point with PBEsol, 3 runs (185 to 186 atoms): 274 to 635 s each on 16 vCPUs (AMD EPYC)."]}